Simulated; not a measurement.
{"formula": "Ca2CuO3", "space_group": "Immm", "property": "Bader charges", "method": {"name": "r²SCAN, with Bader's analysis of the density", "program": "our DFT code", "known_error": "In our tests on over 100 crystals, our DFT code's and VASP's mean charges of an element differed by 0.01 e in the median, and by about 0.3 e at most, in perchlorates, where our DFT code's match a calculation with all the electrons."}, "notes": ["Sites are numbered by element in the order of the structure's list, and are given only where an element's atoms differ by 0.05 e or more.", "A Bader charge is not an oxidation state: in a salt it's usually smaller, and in an alloy it also counts how the atoms share the space.", "Our own script averages the atoms' charges, and gives any maximum of the density on a bond between two like atoms of a non-metal or metalloid to those atoms.", "The remaining notes are on the crystal's structure and ground state.", "r²SCAN can choose the wrong magnetic order, or give one to a crystal that really has none."], "caution": "The crystal's structure or ground state is in some doubt; see the notes after the results.", "structure": {"cell": {"a": 3.248, "b": 3.774, "c": 12.141}, "sites": [["Ca", "4i", 0, 0, 0.3504], ["Cu", "2a", 0, 0, 0], ["O", "2d", 0.5, 0, 0.5], ["O", "4i", 0, 0, 0.1604]], "relaxed_in": "r²SCAN", "starting_structure": "a measured one from the Crystallography Open Database"}, "values": {"mean_charges_e": {"Ca": 1.55, "Cu": 0.96, "O": -1.36}, "charges_of_unlike_sites_e": {"O1": -1.3, "O2": -1.39}, "mean_basin_volumes_Å3": {"Ca": 11.4, "Cu": 11.1, "O": 13.5}}, "ground_state": {"method": "r²SCAN", "program": "our DFT code", "energy_above_hull_meV_per_atom": 0, "magnetic_order": "antiferromagnetic"}, "notes_on_the_results": {"notes": ["The remaining notes are on the crystal's structure and ground state.", "Without a U, the gap in r²SCAN of a compound with moments on an open d shell can be several times too narrow."]}, "run_times": {"this_property": ["Our DFT code, r²SCAN single point with Bader charges (12 atoms, 288 k-points, spin-polarised): 20 s on 16 vCPUs (AMD EPYC)."]}}